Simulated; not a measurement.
{"material": "amorphous SiO₂/largely crystalline HfO₂ with an oxide layer of 75% Sn and 25% Na", "family": "dipole layers between amorphous silica and largely crystalline hafnia", "design": {"dopant": "Na", "codopant": "Sn", "share": 75}, "added_cations_1e14_per_cm2": {"Na": 1.81, "Sn": 5.44}, "method": "Learned potentials made this structure. NEP89 quenched the two films, and PET-MAD relaxed them, and then, with every mass set to 25 u, melted the middle of the stack at 5000 K, held it at 3200 K for 4.5 ps, cooled it to 1400 K in 9 ps and then to 100 K, and relaxed it. r²SCAN at 500 eV (PAW, Γ point, dipole correction) then relaxed it for up to 12 steps, towards 0.12 eV/Å. Atoms tagged 0 stayed where the potentials put them, and those tagged 2 moved as one body. The undoped stacks' and crystalline oxides' values were calculated beforehand in the DFT code, with the same PAW files. A threshold shift is the vacuum step of a blank, which is the same stack with a layer of HfO₂, less this stack's.", "check_against_measurements": "This method missed its check: for six elements, differences between mean shifts were 0.32 V off, where 0.25 was allowed and predicting no change gives 0.44. That supports a large change's direction, and not its size. The other quantities are unchecked. No measured shift was compared for Na. No measured shift was compared for Sn.", "limits": "There is no silicon channel, gate metal or fixed charge, and the layer was put at the interface by hand. The potentials have no explicit long-range electrostatics. PET-MAD's energies favour large dipoles more than r²SCAN's do, so it probably exaggerates differences between layers. The slab's free faces can set its gap. The melt's height is fixed by an assumed volume for each oxide, which the added thickness mostly repeats.", "note": "This is one small glass. Its step scatters from glass to glass by 0.6 to 1.2 V, depending on the layer, so only the mean of many is a prediction. A state's shares are as the DFT code divides it among the atoms, and another division would give other shares.", "zero_of_the_shifts": "The blank only adds HfO₂ to HfO₂, which should shift nothing, yet its vacuum step lies 0.26 ± 0.05 V from that of the stack with no layer, for an unknown cause. So the zero of these shifts is unsure by about that much, and those from the blank were mostly more negative than the measured ones.", "threshold_shift_of_all_cells_V": {"mean": -0.454, "standard_error": 0.077, "cells": 123, "mean_from_the_stack_with_no_layer": -0.196}, "r2SCAN": {"vacuum_step_hafnia_less_silica_eV": -1.223, "slab_gap_eV": 2.844, "highest_filled_state_shares": {"O": 0.96, "Si": 0.0, "Hf": 0.04, "Na": 0.0, "Sn": 0.0}, "lowest_empty_state_shares": {"O": 0.59, "Si": 0.02, "Hf": 0.03, "Na": 0.02, "Sn": 0.34}, "threshold_shift_V": -0.421, "largest_force_left_eV_per_angstrom": 0.07, "dopants": {"Na": {"effective_coordination_number": 3.31, "oxygen_bond_angstrom": 2.331, "share_of_its_oxygens_on_Si": 0.17, "share_of_its_oxygens_on_Hf": 1.0}, "Sn": {"effective_coordination_number": 4.91, "oxygen_bond_angstrom": 2.026, "share_of_its_oxygens_on_Si": 0.29, "share_of_its_oxygens_on_Hf": 0.62}}, "Si_O_Si_bridges": 44, "oxygens_on_one_Si": 8, "O_O_bonds": 0}, "structure_from_the_learned_potentials": {"cell_angstrom": [10.5, 10.5, 29.0], "elements": "O O O O O O Si Si Si O O O Si O Si Si Si Si O O O O O Si O O O Si O O Si O O O Si O O O Si O O Si O O O O O Si Si O Si O O O O O Si O O Si O Si O Si Si Si O O Si O O O O Hf Hf O Hf Hf O O Hf O O O Hf O O O O O O O Hf O Hf O O O O O Hf Hf O O O Hf Hf Hf O Hf O Hf O O O Hf O Hf O O O O O Hf O O O O O Hf O O Hf O Hf O O O Hf O O Hf Hf O Na O O O Sn O Na O Sn O O O O Sn Sn Sn O O Sn O O", "tags": "110011000000110100011000011101011011011011000001000010111000010101010111122221121222212121222121212221222112111121121212212111122212111111112212111111111111111111111", "positions_angstrom": [[0.672, 5.404, 12.248], [3.201, 5.104, 10.572], [2.245, 6.961, 5.922], [9.739, 0.756, 5.136], [10.374, 1.475, 10.341], [7.347, 10.327, 9.929], [4.377, 3.445, 6.704], [8.325, 4.834, 6.484], [2.793, 5.748, 6.851], [3.972, 4.904, 6.072], [1.731, 2.239, 8.774], [9.006, 8.667, 5.464], [4.942, 10.436, 11.995], [10.429, 1.931, 15.262], [6.05, 4.673, 8.712], [7.723, 0.449, 11.392], [5.438, 9.182, 6.54], [8.047, 7.608, 6.261], [8.058, 1.578, 6.907], [1.953, 2.602, 11.547], [1.476, 0.038, 11.79], [2.16, 9.079, 7.673], [0.265, 2.458, 6.712], [9.608, 6.411, 8.495], [4.755, 3.789, 8.264], [7.065, 3.9, 9.718], [3.604, 6.517, 18.186], [0.082, 10.489, 10.942], [3.973, 8.956, 5.865], [8.777, 4.41, 11.784], [6.451, 1.424, 6.784], [7.687, 2.064, 11.446], [3.632, 3.921, 18.176], [10.213, 9.863, 7.343], [10.099, 5.044, 11.094], [0.315, 4.023, 10.058], [1.187, 9.284, 5.265], [5.509, 6.001, 9.418], [2.383, 1.243, 12.407], [9.506, 5.06, 7.597], [9.532, 6.204, 10.101], [4.277, 7.607, 12.242], [5.422, 9.258, 8.183], [1.712, 4.614, 7.322], [3.032, 2.526, 6.59], [6.487, 8.022, 6.134], [5.645, 2.652, 6.072], [3.923, 6.286, 9.685], [9.346, 2.083, 6.046], [3.34, 6.514, 8.163], [2.411, 8.58, 6.137], [6.914, 4.845, 7.331], [4.255, 9.164, 12.743], [8.411, 7.38, 7.87], [0.378, 9.398, 9.81], [9.18, 10.287, 11.762], [1.008, 2.598, 10.163], [0.404, 7.352, 8.266], [8.251, 6.157, 5.547], [1.647, 2.975, 7.345], [6.047, 0.08, 5.981], [1.387, 1.19, 15.394], [5.942, 1.275, 8.317], [7.395, 3.657, 11.289], [10.173, 9.781, 5.722], [5.89, 10.418, 9.195], [8.738, 3.546, 5.562], [4.809, 10.396, 10.386], [0.667, 8.96, 8.287], [6.233, 4.362, 12.145], [1.807, 4.85, 16.448], [3.992, 1.183, 12.372], [2.194, 2.331, 16.28], [1.949, 4.438, 22.332], [8.946, 4.432, 22.338], [0.198, 0.297, 22.04], [0.203, 7.022, 23.433], [7.146, 8.29, 19.713], [5.373, 9.317, 20.251], [7.201, 5.548, 22.053], [9.03, 0.154, 18.271], [7.201, 0.298, 22.047], [5.452, 5.878, 23.864], [0.182, 3.019, 21.849], [3.699, 1.769, 23.433], [0.219, 9.448, 18.314], [1.948, 0.629, 23.85], [7.089, 9.864, 18.385], [5.446, 3.066, 23.818], [1.983, 9.455, 20.19], [1.958, 8.322, 23.796], [3.717, 8.271, 21.845], [0.194, 1.77, 23.432], [8.858, 9.608, 16.438], [3.708, 7.024, 23.432], [0.192, 6.659, 18.114], [8.953, 8.319, 23.81], [7.483, 1.872, 17.591], [1.954, 5.882, 23.856], [1.941, 3.069, 23.799], [5.453, 9.684, 22.328], [0.178, 8.049, 19.769], [8.949, 0.624, 23.858], [3.702, 0.298, 22.038], [5.458, 8.32, 23.808], [7.265, 2.848, 19.736], [5.646, 0.735, 17.589], [5.452, 4.433, 22.341], [5.352, 4.128, 20.191], [3.751, 2.589, 19.735], [0.225, 4.154, 18.442], [6.999, 3.587, 16.371], [5.444, 0.624, 23.856], [7.376, 7.101, 14.813], [1.91, 6.931, 20.008], [7.197, 1.77, 23.44], [3.336, 9.122, 18.022], [8.948, 9.683, 22.331], [5.331, 4.961, 16.433], [8.956, 5.876, 23.862], [3.707, 3.02, 21.852], [8.965, 9.479, 20.122], [3.705, 5.546, 22.048], [2.001, 0.073, 18.364], [8.894, 1.64, 19.857], [3.745, 1.165, 18.174], [7.076, 4.448, 18.32], [8.94, 3.067, 23.816], [7.195, 3.017, 21.855], [1.951, 9.688, 22.325], [5.658, 1.671, 19.566], [0.199, 5.545, 22.047], [3.715, 8.103, 19.673], [1.929, 1.592, 19.872], [0.205, 2.665, 19.803], [8.917, 4.228, 20.16], [1.635, 10.3, 16.155], [5.711, 9.71, 16.178], [1.918, 5.462, 18.602], [8.892, 6.95, 19.978], [0.197, 8.269, 21.847], [7.205, 7.024, 23.44], [8.965, 5.568, 18.512], [7.207, 8.268, 21.85], [3.631, 9.185, 15.52], [7.271, 4.134, 14.55], [6.512, 0.006, 12.411], [5.763, 7.04, 12.498], [2.606, 4.998, 12.483], [2.014, 4.145, 20.207], [0.272, 8.384, 16.314], [3.389, 3.994, 13.987], [5.218, 5.366, 18.503], [3.188, 6.796, 13.123], [5.276, 2.357, 16.245], [3.888, 7.6, 10.651], [7.561, 7.176, 17.807], [7.27, 8.468, 16.254], [3.623, 3.762, 16.01], [0.275, 3.425, 16.535], [5.596, 6.918, 19.686], [2.054, 1.191, 13.949], [6.657, 5.698, 13.598], [8.993, 4.354, 16.64], [0.133, 1.567, 17.972]]}, "structure_after_r2SCAN": {"cell_angstrom": [10.5, 10.5, 29.0], "elements": "O O O O O O Si Si Si O O O Si O Si Si Si Si O O O O O Si O O O Si O O Si O O O Si O O O Si O O Si O O O O O Si Si O Si O O O O O Si O O Si O Si O Si Si Si O O Si O O O O Hf Hf O Hf Hf O O Hf O O O Hf O O O O O O O Hf O Hf O O O O O Hf Hf O O O Hf Hf Hf O Hf O Hf O O O Hf O Hf O O O O O Hf O O O O O Hf O O Hf O Hf O O O Hf O O Hf Hf O Na O O O Sn O Na O Sn O O O O Sn Sn Sn O O Sn O O", "tags": "110011000000110100011000011101011011011011000001000010111000010101010111122221121222212121222121212221222112111121121212212111122212111111112212111111111111111111111", "positions_angstrom": [[0.476, 5.432, 12.229], [3.137, 5.119, 10.566], [2.245, 6.961, 5.922], [9.739, 0.756, 5.136], [10.305, 1.468, 10.288], [7.273, 10.261, 9.955], [4.377, 3.445, 6.704], [8.325, 4.834, 6.484], [2.793, 5.748, 6.851], [3.972, 4.904, 6.072], [1.731, 2.239, 8.774], [9.006, 8.667, 5.464], [4.821, 10.474, 11.984], [9.942, 1.917, 14.881], [6.05, 4.673, 8.712], [7.626, 0.4, 11.414], [5.438, 9.182, 6.54], [8.047, 7.608, 6.261], [8.058, 1.578, 6.907], [1.85, 2.624, 11.523], [1.373, 0.071, 11.818], [2.16, 9.079, 7.673], [0.265, 2.458, 6.712], [9.608, 6.411, 8.495], [4.755, 3.789, 8.264], [7.088, 3.845, 9.639], [2.849, 6.416, 18.029], [0.005, 10.497, 10.93], [3.973, 8.956, 5.865], [8.7, 4.303, 11.748], [6.451, 1.424, 6.784], [7.554, 2.009, 11.432], [2.861, 3.828, 18.049], [10.213, 9.863, 7.343], [9.966, 5.007, 11.052], [0.248, 4.025, 10.021], [1.187, 9.284, 5.265], [5.482, 5.976, 9.455], [2.266, 1.294, 12.428], [9.506, 5.06, 7.597], [9.429, 6.191, 10.084], [3.996, 7.662, 12.169], [5.422, 9.258, 8.183], [1.712, 4.614, 7.322], [3.032, 2.526, 6.59], [6.487, 8.022, 6.134], [5.645, 2.652, 6.072], [3.89, 6.284, 9.681], [9.346, 2.083, 6.046], [3.34, 6.514, 8.163], [2.411, 8.58, 6.137], [6.914, 4.845, 7.331], [4.08, 9.201, 12.658], [8.411, 7.38, 7.87], [0.356, 9.406, 9.807], [9.11, 10.283, 11.763], [0.939, 2.595, 10.13], [0.404, 7.352, 8.266], [8.251, 6.157, 5.547], [1.647, 2.975, 7.345], [6.047, 0.08, 5.981], [0.856, 1.158, 15.203], [5.942, 1.275, 8.317], [7.323, 3.597, 11.219], [10.173, 9.781, 5.722], [5.84, 10.428, 9.2], [8.738, 3.546, 5.562], [4.734, 10.489, 10.368], [0.667, 8.96, 8.287], [6.127, 4.369, 11.946], [1.064, 4.723, 16.251], [3.875, 1.214, 12.408], [1.498, 2.216, 16.297], [1.149, 4.341, 22.156], [8.146, 4.335, 22.162], [-0.603, 0.2, 21.864], [-0.598, 6.925, 23.257], [6.364, 8.191, 19.552], [4.572, 9.232, 20.054], [6.4, 5.45, 21.877], [8.225, 0.092, 18.095], [6.4, 0.201, 21.871], [4.651, 5.781, 23.688], [-0.619, 2.921, 21.673], [2.898, 1.672, 23.257], [-0.575, 9.402, 18.118], [1.147, 0.532, 23.674], [6.318, 9.758, 18.226], [4.646, 2.969, 23.641], [1.191, 9.369, 19.996], [1.157, 8.225, 23.62], [2.916, 8.174, 21.668], [-0.607, 1.673, 23.256], [8.05, 9.595, 16.246], [2.907, 6.927, 23.256], [-0.586, 6.601, 17.925], [8.153, 8.222, 23.634], [6.711, 1.734, 17.456], [1.153, 5.785, 23.68], [1.141, 2.971, 23.623], [4.652, 9.586, 22.152], [-0.607, 7.98, 19.577], [8.149, 0.527, 23.682], [2.902, 0.201, 21.862], [4.657, 8.223, 23.632], [6.495, 2.741, 19.593], [4.859, 0.599, 17.461], [4.652, 4.336, 22.164], [4.569, 4.032, 20.031], [2.956, 2.479, 19.582], [-0.54, 4.096, 18.251], [6.233, 3.436, 16.277], [4.644, 0.526, 23.679], [6.941, 6.94, 14.781], [1.119, 6.839, 19.828], [6.396, 1.673, 23.264], [2.514, 8.995, 17.829], [8.148, 9.586, 22.154], [4.608, 4.852, 16.344], [8.155, 5.779, 23.686], [2.906, 2.922, 21.675], [8.178, 9.374, 19.941], [2.904, 5.449, 21.872], [1.22, -0.021, 18.157], [8.126, 1.541, 19.709], [2.995, 1.01, 18.083], [6.327, 4.349, 18.192], [8.14, 2.97, 23.639], [6.394, 2.92, 21.678], [1.15, 9.59, 22.148], [4.889, 1.59, 19.413], [-0.602, 5.447, 21.871], [2.925, 8.004, 19.501], [1.097, 1.514, 19.631], [-0.6, 2.614, 19.623], [8.163, 4.124, 19.985], [0.927, 10.224, 15.917], [4.93, 9.541, 16.041], [1.138, 5.381, 18.427], [8.125, 6.841, 19.809], [-0.604, 8.172, 21.671], [6.404, 6.926, 23.263], [8.207, 5.481, 18.341], [6.406, 8.171, 21.673], [2.856, 8.826, 15.52], [6.485, 3.889, 14.434], [6.394, -0.032, 12.418], [5.396, 6.936, 12.453], [2.388, 5.065, 12.41], [1.212, 4.055, 20.035], [-0.554, 8.389, 16.061], [3.035, 4.039, 13.928], [4.461, 5.265, 18.37], [2.83, 6.92, 13.014], [4.497, 2.231, 16.162], [3.735, 7.645, 10.558], [6.784, 7.094, 17.662], [6.534, 8.374, 16.112], [2.907, 3.662, 15.92], [-0.478, 3.275, 16.362], [4.814, 6.824, 19.536], [1.869, 1.306, 13.962], [6.244, 5.571, 13.528], [8.229, 4.18, 16.471], [-0.743, 1.561, 17.704]]}, "run_times": ["melt and quench of 2 cells with the learned potential PET-MAD, 64 runs (165 atoms): 2,116 to 9,102 s each on 4 vCPUs (AMD EPYC, Intel Xeon).", "r²SCAN relaxation, 128 runs (165 atoms): 138 to 1,027 s each on 16 vCPUs (AMD EPYC, Intel Xeon).", "HSE06 single point, 4 runs (165 atoms): 750 to 912 s each on 16 vCPUs (Intel Xeon)."]}